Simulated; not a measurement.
{"formula": "BaMg4Au2", "space_group": "P4_2/mnm", "property": "Mössbauer parameters", "of": {"nucleus": "197Au"}, "method": {"name": "r²SCAN", "program": "dft", "known_error": "Those of linear gold(I) were 11 to 38% too small, and those of square-planar gold(III) up to 1.9 mm/s off, most of all where the measured one is near zero."}, "notes": ["Spin–orbit coupling is left out, which can move the gradients at and beside Au. In our tests it moved some heavy elements' by next to nothing, and Bi's in Bi₂Se₃ by over half.", "The line was fitted to shifts from −1.47 to +2.45 mm/s, so one outside that range may be further off."], "structure": {"cell": {"a": 8.643, "c": 4.482}, "sites": [["Ba", "2a", 0, 0, 0], ["Mg", "8i", 0.1601, 0.5869, 0], ["Au", "4f", 0.2792, 0.2792, 0]], "relaxed_in": "r²SCAN", "starting_structure": "a calculated one, made by putting other elements into a structure from the Materials Project or the Crystallography Open Database and relaxing it with the learned potential PET-OMat"}, "values": {"sites": {"Au": {"isomer_shift_mm_per_s": null, "quadrupole_splitting_mm_per_s": 2.12, "Vzz_1e21_V_per_m2": 19.5, "asymmetry": 0.39, "Vzz_axis": "at right angles to c"}}}, "ground_state": {"method": "r²SCAN", "program": "dft", "energy_above_hull_meV_per_atom": 0, "magnetic_order": "none"}, "notes_on_the_results": {"notes": ["The parameters are for atoms at rest. Velocities are for the γ ray of 77.3 keV. The splitting has the sign of eQVzz, for the ground level's tabulated quadrupole moment Q of +547 mb (Stone, IAEA, INDC(NDS)-0833, 2021).", "At Au the isomer shift comes out as +5.96 mm/s.", "By Löwdin's projections in the DFT code, Au's d orbitals hold 9.79 electrons, and dxy + dx²−y² − (dxz + dyz)/2 − dz² is 0.00, with z along the axis of Vzz. These counts move charge from anions to cations, so they compare only between sites with like neighbours, and to about 0.03 electron. A positive imbalance makes Vzz more positive, but uneven p orbitals, which aren't counted, often outweigh it.", "The isomer shift is against a source in Pt, from the density at the nucleus by a straight line that is fitted to the measured shifts of 12 sites. It misses those by nearly a fifth of their range, so the shift isn't given as a value."]}, "run_times": {"this_property": ["r²SCAN single point with electric field gradients (14 atoms, 576 k-points): 98 s on 4 vCPUs (Intel Xeon).", "r²SCAN single point with electric field gradients on a coarser k-mesh as a check (14 atoms, 252 k-points): 47 s on 4 vCPUs (Intel Xeon).", "r²SCAN single point (14 atoms, 252 k-points): 39 s on 4 vCPUs (AMD EPYC).", "Together these used 12 vCPU-minutes."]}}